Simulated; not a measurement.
{"formula": "TiPdAuIn", "space_group": "F-43m", "property": "optical response and colour of a metal", "method": {"name": "r²SCAN", "program": "dft", "known_error": "In our tests on 21 metals, its reflectance near 633 nm missed the measured one by 4 percentage points in the median, but by 19 to 28 in copper, TiN and AuAl₂, and in an earlier test by 38 in VN."}, "notes": ["The spectrum is that of independent particles, without local fields or spin–orbit coupling. The free electrons' damping isn't calculated, but taken as 0.1 eV. The transitions between bands are smeared by 0.1 eV, and their lifetimes, which would smooth peaks and dips, are left out.", "A reflectance is a flat surface's at normal incidence, and the colour is that of its mirror reflection in daylight. They and ε are means over polarisations. The film is free-standing and has that mean ε, and the sunlight is AM1.5G. The sphere is far smaller than the wavelength, and a value for a range is a mean over photon energy. The dip is the lowest clear local minimum from 390 to 750 nm, and its place is only rough.", "r²SCAN puts the filled d bands of Au too high, so any transitions from them begin too low, in a true metal by some tenths of an eV.", "The lowest plasmon is taken as the first energy at which ε₁ rises through zero with an ε₂ under 2, or under 5 if that zero is sharp. The strongest peak of energy loss can lie far higher. Over 8 eV ε₁ often grazes zero, so the plasmon can be many eV wide, and another zero could have counted. Its energy hasn't been tested against measurement."], "values": {"unscreened_plasma_energy_of_free_electrons_eV": 4.31, "lowest_plasmon_eV": 11.65, "interband_onset_eV": null, "reflectance_percent": {"450 nm": 45, "550 nm": 46, "633 nm": 40, "650 nm": 39}, "permittivity_at_633_nm": {"ε1": 7.8, "ε2": 12}, "dip_in_reflectance": {"wavelength_nm": 670, "reflectance_percent": 39}, "interband_ε2": {"0.5 eV": 24, "0.75 eV": 39, "1 eV": 34, "1.25 eV": 17, "1.5 eV": 13, "2 eV": 12, "3 eV": 18, "5 eV": 9.4}, "colour_CIELAB": {"L*": 73, "a*": -7, "b*": -1, "C*": 7}, "sunlight_absorbed_by_an_opaque_piece_percent": 49, "daylight_through_a_10_nm_film_percent": 27, "absorption_of_a_small_sphere_in_water_um2_per_um3": {"400 to 700 nm": 11, "700 to 1350 nm": 8.0}, "mean_interband_ε2_from_800_to_2500_nm": 27}, "structure": {"cell": {"a": 6.501}, "sites": [["Ti", "4a", 0, 0, 0], ["Pd", "4c", 0.25, 0.25, 0.25], ["Au", "4d", 0.75, 0.75, 0.75], ["In", "4b", 0.5, 0.5, 0.5]], "relaxed_in": "r²SCAN", "starting_structure": "a calculated one from the Alexandria database"}, "ground_state": {"method": "r²SCAN", "program": "dft", "energy_above_hull_meV_per_atom": 63, "magnetic_order": "none"}, "notes_on_the_results": {"notes": ["The mean ε₁ first rises through zero at 1.49 eV, but with an ε₂ of 13 that is too damped to count as a plasmon. The lowest zero that is sharp, or has little loss, is the plasmon at 11.65 eV.", "Up to 8 eV, the mean ε₂ of the transitions between bands has local peaks of 40 at 0.8 eV, 21 at 2.4 eV, 19 at 3.0 eV and 9.0 at 6.0 eV. It is already over 1 at 0.3 eV, the lowest energy that is looked at, so no onset is given. A clear window, in which it stays under 1 just above the plasmon, is looked for only where the plasmon lies under 5 eV.", "Between 0.5 and 5 eV, a small sphere of it in water absorbs with its most prominent peak at 2.60 eV, where its cross-section for each volume is 15 μm² per μm³ and ε is 4.1 + 14i. By 5 eV that cross-section has risen further, to 57. The sphere's plasmon needs ε₁ near −3.5 and a small ε₂."]}, "run_times": {"this_property": ["r²SCAN single point with independent-particle optics (4 atoms, 1,024 k-points, 64 bands, k·p interpolation between the k-points): 26 s on 4 vCPUs (AMD EPYC)."]}}